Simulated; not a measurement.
{"formula": "MgZn3Te4", "space_group": "I-42m", "property": "refractive index and optical absorption", "method": {"name": "r²SCAN+rVV10 by independent particles, moved to HSE06's gap, without excitons, local fields, phonons or spin–orbit coupling", "program": "dft", "known_error": "In our tests on 54 crystals with direct gaps over 1.2 eV, it missed the refractive index measured below the gap by 3% on average, while Abbe numbers were about a quarter too high, and absorption near the edge was often only half the measured."}, "notes": ["The onsets share the error of HSE06's gap. In our tests on 150 semiconductors to which it gave 1 to 4 eV, HSE06 missed the measured gap by 0.3 eV on average, and was up to about 1 eV too narrow in ionic ones.", "The remaining notes are on the crystal's structure and ground state.", "The gap in r²SCAN+rVV10 is typically 20 to 30% too narrow, by our tests.", "With spin–orbit coupling a gap in r²SCAN+rVV10 is usually too narrow, so it needn't be nearer the real one than the gap without."], "caution": "Some of these results are doubtful; see the notes after them.", "structure": {"cell": {"a": 6.179, "c": 12.32}, "sites": [["Mg", "2a", 0, 0, 0], ["Zn", "2b", 0, 0, 0.5], ["Zn", "4d", 0, 0.5, 0.25], ["Te", "8i", 0.2409, 0.2409, 0.3713]], "relaxed_in": "r²SCAN+rVV10", "starting_structure": "a calculated one from the Alexandria database"}, "values": {"refractive_index_at_long_wavelengths": 2.61, "electronic_permittivity": 6.79, "refractive_index_at_589_nm": 2.84, "birefringence_at_long_wavelengths": 0.002, "birefringence_at_589_nm": 0.001, "abbe_number": null, "onset_of_direct_absorption_at_1_per_μm_eV": 2.49, "onset_above_band_gap_eV": 0.03, "onset_of_direct_absorption_at_10_per_μm_eV": 3.47, "direct_absorption_at_589_nm_per_μm": 0, "efficiency_of_an_ideal_solar_cell_0.5_μm_thick_by_direct_absorption_percent": 12.1}, "ground_state": {"method": "r²SCAN+rVV10", "program": "dft", "energy_above_hull_meV_per_atom": 14, "magnetic_order": "none"}, "notes_on_the_results": {"notes": ["Every transition is moved up by 0.45 eV, which makes the least direct gap 2.46 eV, as in HSE06. That is also its band gap.", "The transition across r²SCAN+rVV10's least direct gap, at Γ, is allowed: its Kane energy 2|p|²/m is 12 eV, as a mean over polarisations. That is summed over the 3 transitions within about 0.03 eV of the lowest.", "Up to 9 eV, the mean ε₂, smoothed, has peaks of 18 at 5.2 eV and 10 at 6.6 eV.", "The mean index rises by 0.2589 from 656 to 486 nm, for an Abbe number of 7.1, which doesn't count, since the crystal absorbs at or near those wavelengths.", "Sunlight (AM1.5G) offers 6.7 mA/cm² above the band gap of 2.46 eV, of which a film 500 nm thick on a mirror, with no reflection at its front, absorbs 6.1. With only the radiative loss of a perfect absorber with that gap, a film's efficiency would be 12.1%.", "Spin–orbit coupling, which is left out, narrows the least direct gap by 0.30 eV, and may move the onsets by as much."]}, "run_times": {"this_property": ["HSE06 single point with band energies (8 atoms, 75 k-points, bands at 4 k-points): 1.7 min on 16 vCPUs (AMD EPYC).", "r²SCAN+rVV10 single point with independent-particle optics, 2 runs (8 atoms, 75 k-points): 23 s (1 k-point for the optics, 16 empty bands) and 78 s (42 empty bands) on 4 vCPUs (AMD EPYC).", "Together these used 33 vCPU-minutes."]}}